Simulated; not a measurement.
{"formula": "AuAlBr3Cl", "space_group": "P1", "property": "refractive index and optical absorption", "method": {"name": "r²SCAN+rVV10 by independent particles, moved to HSE06's gap, without excitons, local fields, phonons or spin–orbit coupling", "program": "dft", "known_error": "In our tests on 54 crystals with direct gaps over 1.2 eV, it missed the refractive index measured below the gap by 3% on average, while Abbe numbers were about a quarter too high, and absorption near the edge was often only half the measured."}, "notes": ["Local fields would lower the index and the absorption most for light polarised perpendicular to its chains. If p, d or f levels of Au form a band edge, spin–orbit coupling mixes them, which can brighten a weak or forbidden transition, though not one that parity forbids, and can shrink the spread between polarisations.", "The onsets share the error of HSE06's gap. In our tests on 150 semiconductors to which it gave 1 to 4 eV, HSE06 missed the measured gap by 0.3 eV on average, and was up to about 1 eV too narrow in ionic ones.", "Coordinates of k are in the reciprocal axes of the conventional cell.", "The remaining notes are on the crystal's structure and ground state.", "In our tests on compounds of Rh, Ir, Pd, Pt or Au with oxygen or a halogen, the gap in r²SCAN+rVV10 was typically 30 to 50% narrower than HSE06's, which may itself be too wide.", "With spin–orbit coupling a gap in r²SCAN+rVV10 is usually too narrow, so it needn't be nearer the real one than the gap without."], "caution": "Some of these results are doubtful; see the notes after them.", "values": {"refractive_index_at_long_wavelengths": 1.86, "electronic_permittivity": 3.44, "refractive_index_at_589_nm": 1.9, "refractive_index_at_589_nm_by_polarisation": {"at 43° from a": 1.81, "at 12° from c": 1.88, "at 36° from b": 1.99}, "birefringence_at_long_wavelengths": 0.165, "birefringence_at_589_nm": 0.178, "abbe_number": 31, "onset_of_direct_absorption_at_1_per_μm_eV": 4.43, "onset_above_band_gap_eV": 0.92, "onset_of_direct_absorption_at_10_per_μm_eV": 5.3, "direct_absorption_at_589_nm_per_μm": 0, "efficiency_of_an_ideal_solar_cell_0.5_μm_thick_by_direct_absorption_percent": 0.0}, "structure": {"cell": {"a": 5.487, "b": 6.066, "c": 6.724, "alpha": 65.56, "beta": 68.51, "gamma": 94.77}, "sites": [["Au", "1a", 0, 0, 0], ["Al", "1a", 0.1526, 0.6529, 0.6956], ["Br", "1a", 0.2815, 0.7121, 0.9763], ["Br", "1a", 0.7453, 0.3144, 0.9598], ["Br", "1a", 1.0418, 0.9945, 0.4763], ["Cl", "1a", 0.4629, 0.547, 0.4867]], "relaxed_in": "r²SCAN+rVV10", "starting_structure": "a calculated one from the Open Quantum Materials Database"}, "ground_state": {"method": "r²SCAN+rVV10", "program": "dft", "energy_above_hull_meV_per_atom": 70, "magnetic_order": "none"}, "notes_on_the_results": {"notes": ["Every transition is moved up by 0.94 eV, which makes the least direct gap 4.40 eV, as in HSE06. The band gap in HSE06 is 3.51 eV, and without phonons nothing is absorbed between the two.", "The transition across r²SCAN+rVV10's least direct gap, at a point near k = (0.14, 0.14, 0.35), is weak: its Kane energy 2|p|²/m is 0.48 eV, as a mean over polarisations. The first transition at that point whose mean Kane energy is 1 eV or more lies 2.21 eV higher.", "Some polarisation reaches 1 per μm at 4.40 eV, and at 4.72 eV all of them do, a spread of 0.32 eV. The first polarisation lies along c and the last at 46° from b, 90° apart.", "Up to 11 eV, the mean ε₂, smoothed by 0.1 eV, has peaks of 4.6 at 7.2 eV, 5.0 at 8.0 eV and 4.4 at 9.8 eV.", "Spin–orbit coupling, which is left out, narrows the least direct gap by 0.16 eV, and may move the onsets by as much."]}, "run_times": {"this_property": ["HSE06 single point with band energies (6 atoms, 64 k-points, bands at 2 k-points): 16 s on 16 vCPUs (Intel Xeon).", "r²SCAN+rVV10 single point with independent-particle optics (6 atoms, 100 k-points, 58 bands, k·p interpolation between the k-points): 79 s on 4 vCPUs (Intel Xeon).", "r²SCAN+rVV10 single point with independent-particle optics (6 atoms, 100 k-points, 1 k-point for the optics, 14 empty bands): 55 s on 4 vCPUs (Intel Xeon).", "Together these used 13 vCPU-minutes."]}}